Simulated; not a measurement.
{"formula": "B8O", "space_group": "Pm", "property": "Bader charges", "method": {"name": "r²SCAN, with Bader's analysis of the density", "program": "our DFT code", "known_error": "In our tests on over 100 crystals, our DFT code's and VASP's mean charges of an element differed by 0.01 e in the median, and by about 0.3 e at most, in perchlorates, where our DFT code's match a calculation with all the electrons."}, "notes": ["Sites are numbered by element in the order of the structure's list, and are given only where an element's atoms differ by 0.05 e or more.", "A Bader charge is not an oxidation state: in a salt it's usually smaller, and in an alloy it also counts how the atoms share the space.", "Our own script averages the atoms' charges, and gives any maximum of the density on a bond between two like atoms of a non-metal or metalloid to those atoms.", "The remaining notes are on the crystal's structure and ground state.", "The gap in r²SCAN is typically 20 to 30% too narrow, by our tests."], "values": {"mean_charges_e": {"B": 0.21, "O": -1.67}, "charges_of_unlike_sites_e": {"B1": 0.12, "B2": 0.44, "B3": 0.4, "B4": 0.07, "B5": 0.13, "B6": 0.12, "B7": -0.08, "B8": 0.46, "B9": 0.13, "B10": 0.44, "B11": -0.05, "B12": 0.1, "B13": 0.12, "B14": 0.41, "B15": 0.44, "B16": 0.09}, "mean_basin_volumes_Å3": {"B": 6.9, "O": 11.2}}, "structure": {"cell": {"a": 5.121, "b": 5.3, "c": 7.338, "beta": 92.4}, "sites": [["B", "1a", 0, 0, 0], ["B", "1a", 0.2106, 0, 0.2024], ["B", "1a", 0.4521, 0, 0.7972], ["B", "1a", 0.6708, 0, 0.9961], ["B", "1b", 0.156, 0.5, 0.5068], ["B", "1b", 0.4852, 0.5, 0.5048], ["B", "1b", 0.6804, 0.5, 0.72], ["B", "1b", 0.9502, 0.5, 0.3018], ["B", "2c", 0.1636, 0.169, 0.8324], ["B", "2c", 0.1951, 0.2651, 0.0609], ["B", "2c", 0.4758, 0.2799, 0.9285], ["B", "2c", 0.5044, 0.1698, 0.1641], ["B", "2c", 0.6579, 0.3337, 0.3352], ["B", "2c", 0.681, 0.2391, 0.5662], ["B", "2c", 0.9648, 0.2373, 0.443], ["B", "2c", 0.986, 0.3345, 0.6756], ["O", "1a", 0.0869, 0, 0.3827], ["O", "1a", 0.5645, 0, 0.6191], ["O", "1b", 0.0735, 0.5, 0.1232]], "relaxed_in": "r²SCAN", "starting_structure": "a calculated one from the Materials Project"}, "ground_state": {"method": "r²SCAN", "program": "our DFT code", "energy_above_hull_meV_per_atom": 20, "magnetic_order": "none"}, "run_times": {"this_property": ["Our DFT code, r²SCAN single point with Bader charges (27 atoms, 200 k-points): 15 s on 16 vCPUs (AMD EPYC)."]}}